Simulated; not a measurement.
{"material": "A free film of monoclinic (P2₁/c) Hf0.5Zr0.5O2 with (-111) faces, 6 layers of cations thick, at its crystal's own lattice, bare, doped with 1 × (1 N for O and 1 F for O) in the cell", "series": ["A free film of monoclinic (P2₁/c) Hf0.5Zr0.5O2 with (-111) faces, 6 layers of cations thick, at its crystal's own lattice, bare, doped with 1 × (a dopant's neutral group) in the cell. What changes is the dopant.", "A free film of a compound in the phase monoclinic (P2₁/c) with (-111) faces, 6 layers of cations thick, at its crystal's own lattice, bare, doped with 1 × (1 N for O and 1 F for O) in the cell. What changes is the compound.", "A free film of Hf0.5Zr0.5O2, 6 layers of cations thick, with 4 in each, at its crystal's own lattice, doped with 1 × (1 N for O and 1 F for O) in the cell. What changes is the phase and its face."], "method": "Plane-wave PAW DFT in VASP 6.6.1, with static nuclei and a 600 eV cutoff, on a neutral periodic film of Zr12Hf12O46NF with 14 Å of vacuum and a dipole correction. It was cut from the crystal's r²SCAN+rVV10 structure (indexed on a cell of 5.107, 5.209 and 5.268 Å at 90.0°, 99.2° and 90.0°), with a face of 6.726 × 7.295 Å at 63.6°. Hf and Zr fill alternate planes, which cross the film. Energies are on a 1×2 k-mesh that is shifted off Γ. Levels are on a 2×2 one with Γ, which can miss a band's edge, and so are HSE06's energies, as differences from r²SCAN+rVV10's. One-shot HSE06 is HSE06's energy and levels on r²SCAN+rVV10's orbitals, without self-consistency. There is no vibrational energy, substrate or electrode. The cell has 24 cation sites, 4 in each layer, so the dopants aren't dilute. At each depth the learned potential PET-MAD, with an electrostatic term of ours, searched their sites and surroundings, from the undoped film's r²SCAN+rVV10 structure. The dopants stay in the named layers of cations, or for an anion beside them, and anything that only balances their charge may lie about a layer further. The middle is only 2 layers under a face's, so it isn't the bulk. It is both central layers, which dopants may share, so the sign of the vacuum's step there can depend on which the search took. r²SCAN+rVV10 relaxed the lowest few, with every atom free and steps from PET-MAD, and the other functionals' values are single points on the lowest that keeps the phase, or failing that the lowest. For the solution energy the undoped film takes up 1 HF and 1 NH3 and gives off 2 H2O, with molecules as free ones at 0 K. By our own mark, a doped film keeps its phase if the bonds of the half of its cations that lie furthest from the dopants are, as vectors, within 0.16 Å of the undoped film's on average.", "known_errors": ["r²SCAN+rVV10's segregation energies, against 4 estimated from annealed surfaces (Y in ZrO2 and Al2O3, Ca in MgO and Mg in Al2O3): 143% off on average (our mark is 50%), and 3 are too large in size; 4 of 4 have the right sign. This missed our marks. Their trends across dopants, and the solution energies, are unchecked.", "The crystals' ionisation energies in HSE06, one-shot or self-consistent, against 9 from photoemission on oxides and GaN: 7% off on average (our mark is 10%), and 3 are too large in size; the changes between them are 71% off (mark 50%), and 24 of 27 go the right way. This missed our marks.", "A search with twice the effort, from another seed, found a lower form, by over 0.05 eV a cell, in 3 of 35 of the dopants' depths that keep their phase. The largest gain was 1.05 eV a cell, or 70% of their mean solution energy.", "In PBEsol, Quantum ESPRESSO's energies for each area differ from VASP's by 1.1% on average, in 82 of our bare films.", "On average over the 306 of our bare Hf0.5Zr0.5O2 films that had both, one-shot HSE06 differs from self-consistent HSE06 by 0.2% in the energy for each area, +0.05 eV (+0.6%) in the ionisation energy and +0.13 eV (+2.4%) in the gap.", "A dopant's own empty level may be further off. One-shot gaps are wider than self-consistent ones by 10% in TiO2, 32% in CeO2, and within 5% of them in our other compounds that had both.", "A doped film often has several nearly tied forms, and which is lowest can change the vacuum's step by 1 eV, or as much as its whole size."], "thickness_at_the_crystal's_density_nm": 1.89, "segregation_energy_eV_per_N": {"about": "The film's energy with the dopants there, over that with them in its middle.", "in the top layer": {"r²SCAN+rVV10": -0.713, "r²SCAN": -0.692, "PBEsol": -0.694, "LDA": -0.652, "one-shot HSE06": -0.699, "methods_agree_on_the_sign": "yes"}, "in the second layer": {"r²SCAN+rVV10": -0.157, "r²SCAN": -0.15, "PBEsol": -0.131, "LDA": -0.144, "one-shot HSE06": -0.137, "methods_agree_on_the_sign": "yes"}}, "about_the_edges": "Against the vacuum beside each face. The film's own edges are its last filled and first empty levels, wherever in the film they lie.", "the_undoped_film's_own_edges_eV": {"r²SCAN+rVV10": {"top": {"ionisation_energy": 6.82, "electron_affinity": 2.87}, "bottom": {"ionisation_energy": 6.84, "electron_affinity": 2.89}, "gap": 3.95}, "one-shot HSE06": {"top": {"ionisation_energy": 7.57, "electron_affinity": 2.43}, "bottom": {"ionisation_energy": 7.59, "electron_affinity": 2.44}, "gap": 5.15}}, "about_the_sites": "Coordinations are Hoppe's effective ones, with their weighted bond lengths, and charges are Bader's.", "with_the_dopants": {"in the top layer": {"search": "PET-MAD relaxed 722 starts, of which 0 left the phase, and r²SCAN+rVV10 relaxed 3. The others ended +0.06 and +0.24 eV from this one.", "r²SCAN+rVV10_change_in_the_bonds_far_from_them_A": 0.0, "that_change_in_each_layer_from_the_top_A": [0.14, 0.04, 0.01, 0.0, 0.0, 0.0], "solution_energy_eV_per_N": {"r²SCAN+rVV10": 0.995, "r²SCAN": 0.997, "PBEsol": 0.882, "LDA": 0.945, "one-shot HSE06": 0.88, "methods_agree_on_the_sign": "yes"}, "change_from_the_undoped_film_in_the_top's_vacuum_over_the_bottom's_eV": {"r²SCAN+rVV10": -0.37, "r²SCAN": -0.37, "PBEsol": -0.34, "LDA": -0.33}, "the_film's_own_edges_eV": {"r²SCAN+rVV10": {"top": {"ionisation_energy": 6.45, "electron_affinity": 2.51}, "bottom": {"ionisation_energy": 6.84, "electron_affinity": 2.9}, "gap": 3.94}, "one-shot HSE06": {"top": {"ionisation_energy": 7.19, "electron_affinity": 2.06}, "bottom": {"ionisation_energy": 7.58, "electron_affinity": 2.45}, "gap": 5.13}}, "r²SCAN+rVV10_sites": [{"what": "N", "depth_under_the_top_layer_A": 0.87, "as": "1 N on 4 cations at 2.12 Å, -1.69 e"}, {"what": "F", "depth_under_the_top_layer_A": -1.33, "distances_to_those_before_A": [4.13], "as": "1 F on 2 cations at 2.17 Å, -0.78 e"}]}, "in the second layer": {"search": "PET-MAD relaxed 597 starts, of which 0 left the phase, and r²SCAN+rVV10 relaxed 3. The others ended +0.19 and +0.21 eV from this one.", "r²SCAN+rVV10_change_in_the_bonds_far_from_them_A": 0.0, "that_change_in_each_layer_from_the_top_A": [0.13, 0.13, 0.03, 0.01, 0.0, 0.0], "solution_energy_eV_per_N": {"r²SCAN+rVV10": 1.551, "r²SCAN": 1.54, "PBEsol": 1.444, "LDA": 1.453, "one-shot HSE06": 1.443, "methods_agree_on_the_sign": "yes"}, "change_from_the_undoped_film_in_the_top's_vacuum_over_the_bottom's_eV": {"r²SCAN+rVV10": 0.09, "r²SCAN": 0.09, "PBEsol": 0.08, "LDA": 0.08}, "the_film's_own_edges_eV": {"r²SCAN+rVV10": {"top": {"ionisation_energy": 6.91, "electron_affinity": 2.95}, "bottom": {"ionisation_energy": 6.83, "electron_affinity": 2.87}, "gap": 3.97}, "one-shot HSE06": {"top": {"ionisation_energy": 7.66, "electron_affinity": 2.5}, "bottom": {"ionisation_energy": 7.59, "electron_affinity": 2.42}, "gap": 5.17}}, "r²SCAN+rVV10_sites": [{"what": "F", "depth_under_the_top_layer_A": 3.16, "as": "1 F on 3 cations at 2.20 Å, -0.79 e"}, {"what": "N", "depth_under_the_top_layer_A": 2.35, "distances_to_those_before_A": [2.54], "as": "1 N on 4 cations at 2.14 Å, -1.68 e"}]}, "in the middle": {"search": "PET-MAD relaxed 596 starts, of which 0 left the phase, and r²SCAN+rVV10 relaxed 3. The others ended +0.19 and +0.26 eV from this one.", "r²SCAN+rVV10_change_in_the_bonds_far_from_them_A": 0.02, "that_change_in_each_layer_from_the_top_A": [0.05, 0.07, 0.13, 0.01, 0.0, 0.0], "solution_energy_eV_per_N": {"r²SCAN+rVV10": 1.709, "r²SCAN": 1.689, "PBEsol": 1.576, "LDA": 1.597, "one-shot HSE06": 1.58, "methods_agree_on_the_sign": "yes"}, "change_from_the_undoped_film_in_the_top's_vacuum_over_the_bottom's_eV": {"r²SCAN+rVV10": 0.15, "r²SCAN": 0.15, "PBEsol": 0.13, "LDA": 0.13}, "the_film's_own_edges_eV": {"r²SCAN+rVV10": {"top": {"ionisation_energy": 6.88, "electron_affinity": 2.96}, "bottom": {"ionisation_energy": 6.75, "electron_affinity": 2.83}, "gap": 3.92}, "one-shot HSE06": {"top": {"ionisation_energy": 7.63, "electron_affinity": 2.51}, "bottom": {"ionisation_energy": 7.5, "electron_affinity": 2.38}, "gap": 5.12}}, "r²SCAN+rVV10_sites": [{"what": "F", "depth_under_the_top_layer_A": 6.18, "as": "1 F on 3 cations at 2.20 Å, -0.80 e"}, {"what": "N", "depth_under_the_top_layer_A": 5.67, "distances_to_those_before_A": [3.98], "as": "1 N on 4 cations at 2.11 Å, -1.68 e"}]}}, "r²SCAN+rVV10_structure_with_the_dopants_in_the_top_layer": {"cell_A": [[6.726, 0.0, 0.0], [3.239, 6.537, 0.0], [0.0, 0.0, 32.3]], "fractional_positions": {"F": "0.4701 0.8523 0.7830", "O": "0.8481 0.9862 0.7699; 0.3788 0.5035 0.7660; 0.8205 0.5261 0.7511; 0.0918 0.1516 0.7502; 0.4953 0.1721 0.7220; 0.4181 0.8061 0.7056; 0.7841 0.2460 0.6850; 0.1526 0.3473 0.6731; 0.6969 0.8819 0.6657; 0.3909 0.5225 0.6501; 0.1138 0.9029 0.6392; 0.7939 0.5492 0.6253; 0.3534 0.0742 0.6186; 0.7148 0.1889 0.6073; 0.0949 0.5948 0.5857; 0.4535 0.7231 0.5750; 0.0088 0.2478 0.5682; 0.6960 0.8933 0.5544; 0.4195 0.2672 0.5402; 0.0978 0.9178 0.5273; 0.6601 0.4401 0.5214; 0.0125 0.5638 0.5090; 0.4016 0.9598 0.4885; 0.7585 0.0884 0.4773; 0.3139 0.6141 0.4706; 0.0013 0.2591 0.4571; 0.7241 0.6328 0.4424; 0.4028 0.2834 0.4300; 0.9647 0.8061 0.4236; 0.3187 0.9304 0.4115; 0.7032 0.3290 0.3909; 0.0656 0.4534 0.3799; 0.6182 0.9820 0.3728; 0.3087 0.6241 0.3598; 0.0291 0.0015 0.3452; 0.7114 0.6509 0.3322; 0.2691 0.1750 0.3255; 0.6245 0.2871 0.3135; 0.0187 0.6914 0.2940; 0.3700 0.8273 0.2833; 0.9217 0.3534 0.2771; 0.6040 0.9943 0.2542; 0.3358 0.3548 0.2435; 0.0276 0.0276 0.2340; 0.5683 0.5371 0.2307; 0.9431 0.6671 0.2170", "Hf": "0.2031 0.8292 0.7511; 0.1686 0.3941 0.7368; 0.5104 0.2130 0.6561; 0.4672 0.7638 0.6426; 0.8141 0.5836 0.5586; 0.7726 0.1326 0.5449; 0.1190 0.9486 0.4606; 0.0771 0.4990 0.4477; 0.4226 0.3154 0.3639; 0.3860 0.8611 0.3492; 0.7343 0.6806 0.2618; 0.6869 0.2394 0.2530", "Zr": "0.7331 0.2840 0.7463; 0.7019 0.8369 0.7336; 0.0306 0.6665 0.6491; 0.9930 0.2126 0.6341; 0.3391 0.0303 0.5501; 0.2959 0.5807 0.5374; 0.6431 0.3968 0.4531; 0.6019 0.9456 0.4394; 0.9486 0.7645 0.3552; 0.9050 0.3165 0.3424; 0.2464 0.1314 0.2611; 0.1981 0.6815 0.2436", "N": "0.0417 0.6994 0.7149"}}, "run_times": ["a crystal's r²SCAN+rVV10 relaxation in VASP, with steps from PET-MAD (12 atoms): 255 s on 16 vCPUs (AMD EPYC).", "a search of the faces with the learned potential PET-MAD, 2 runs (72 atoms): 281 to 416 s each on 16 vCPUs (AMD EPYC, Intel Xeon).", "a film's r²SCAN+rVV10 relaxation in VASP, with steps from PET-MAD, 10 runs (72 atoms): 932 to 2,150 s each on 16 vCPUs (AMD EPYC, Intel Xeon).", "a search of the dopants' sites with the learned potential PET-MAD, 12 runs (72 atoms): 152 to 544 s each on 32 vCPUs (AMD EPYC, Intel Xeon).", "a film's single points in VASP, in r²SCAN+rVV10, r²SCAN, PBEsol and the LDA, with Bader's charges by critic2, 4 runs (72 atoms): 1,475 to 3,456 s each on 16 vCPUs (AMD EPYC, Intel Xeon).", "a film's one-shot HSE06 single point in VASP, after one in r²SCAN+rVV10, 4 runs (72 atoms): 952 to 1,304 s each on 32 vCPUs (AMD EPYC, Intel Xeon).", "a crystal's single points in VASP, in r²SCAN+rVV10, r²SCAN, PBEsol and the LDA, with Bader's charges by critic2 (12 atoms): 233 s on 8 vCPUs (AMD EPYC).", "a crystal's one-shot HSE06 single point in VASP, after one in r²SCAN+rVV10 (12 atoms): 269 s on 8 vCPUs (AMD EPYC).", "a molecule's r²SCAN+rVV10 relaxation in VASP, and its single points in the other functionals, 3 runs (2 to 4 atoms): 344 to 496 s each on 16 vCPUs (AMD EPYC, Intel Xeon)."]}